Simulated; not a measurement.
{"step": "CCOH* → CCO* + H*", "face": "Cu(111)", "about": "Part of a network of reactions for the thermal atomic layer deposition of Cu on itself. The slab was cut from the crystal at rev-vdW-DF2's lattice (a = 3.608 Å), and is 6.2 Å thick, with its lowest 50% of atoms held. In rev-vdW-DF2's tests of this slab with Cl, CO and an adatom, a finer k-mesh than the energies' moved an energy of adsorption by up to 0.02 eV (1.4%), a wider cell (where the site was the same) by 0.03 eV (2.2%), and more held layers by 0.04 eV (3.0%), where the percentages are of those energies' mean size.", "method": "Plane-wave PAW DFT in our DFT code. rev-vdW-DF2 made the structures and vibrations, from starts that learned potentials proposed, and r²SCAN+rVV10, optB88-vdW and RPBE are single points on those structures. optB88-vdW is close kin to rev-vdW-DF2, so their agreement shows little, and RPBE has no dispersion, so it binds large fragments too weakly. A star marks what is adsorbed. Each fragment is alone in its cell on a clean face, where a film that grows is crowded and rough. Energies are electronic, with no zero-point energy unless they say so. The slab is Cu64, with its lowest 32 atoms held, in a cell of 0.90 nm² by 22.5 Å, with a dipole correction. Its k-mesh is 2×2 shifted for structures and 4×4 shifted for energies, which are extrapolated from a Gaussian smearing of 0.2 eV. Each energy had a search for lower electronic states. rev-vdW-DF2's also tested for a magnet, and the other methods have spin only where it found one. Wavenumbers are with the slab held still, so by the reduced mass the stretch of a bond to one of its atoms is too low, by up to about half where that atom is much the lighter. Reactants and products are each at their lowest found, and apart, from runs that aren't among those timed here. Atoms count as bonded within 1.22 times the sum of their covalent radii plus 0.1 Å, and hollows of different stacking aren't told apart.", "search": "The learned potential PET-MAD began 18 scans and 40 guesses with the bonds half made, and refined the lowest, which it also tried at 24 other places. Another learned potential climbed from 32 copies of the lowest tops. DFT tried 3 of the lowest paths, and a lower one may exist. Moves between sites and conformers are taken to be faster than the step. One calculator jumped between all these structures, which is the likely cause of any warning on its trajectory's energy.", "known_errors": ["Against 15 barriers of small molecules on Ru, Rh, Ir and NiAl, derived from measurements (three are those of functionals that match molecular beams, one of them RPBE), the mean absolute error was 0.41 eV (46% of the mean size) in rev-vdW-DF2, 0.50 (55%) in r²SCAN+rVV10, 0.35 (39%) in optB88-vdW and 0.16 (18%) in RPBE. On average rev-vdW-DF2 put the 7 from the gas 0.56 eV (77%) too low, the 5 splittings on the surface 0.29 eV (31%) too low and the 3 recombinations 0.28 eV (22%) too high. In rev-vdW-DF2, 29 differences between them of over 0.2 eV (0.87 on average) were 58% off, and 86% had the right sign. So rev-vdW-DF2 missed our pass mark (0.2 eV and 25%, with differences under 50% off and 85% right in sign). RPBE met it. Trends between faces are barely tested. No measured case had a halogen, a precursor or a large ligand, or was on Mo or a silicide.", "A random 162 steps were searched again on PET-MAD alone, about three times as hard and from another seed. In rev-vdW-DF2 its top was over 0.1 eV lower (about 14% of a typical barrier) in 24, and that much higher in 11. Only 10 of the lower ones were converged saddles that lead to the products, and those were at most 0.5 eV lower.", "As a test of the program alone, VASP made r²SCAN+rVV10 single points on the same structures for 1099 steps of smaller fragments without spin. Its barriers differed from our DFT code's by a mean 0.004 eV (0.6% of their mean size), and by at most 0.03."], "outcome": "The top is a saddle that was converged on DFT's forces, with a negative curvature along its mode. DFT relaxations from its two sides gave the structures before and after it. Those could stop at 0.05 eV/Å, so either may be a shelf and no true minimum.", "top_above_the_reactants_eV": {"rev-vdW-DF2": 0.59, "r²SCAN+rVV10": 0.63, "optB88-vdW": 0.59, "RPBE": 0.67, "range": "0.08 eV, 13% of their mean size (0.04 eV without RPBE)"}, "reaction_energy_eV": {"rev-vdW-DF2": -1.03, "r²SCAN+rVV10": -1.11, "optB88-vdW": -1.05, "RPBE": -1.13, "range": "0.10 eV, 9% of their mean size (0.08 eV without RPBE)", "signs": "agree"}, "rates": {"about": "By transition-state theory, at kT/h over the highest in free energy of the top and the two sides, with no tunnelling, diffusion or count of equivalent paths. Where two fragments meet, a constant is per site, and is to be multiplied by both coverages. The adsorbate's atoms vibrate harmonically on a rigid slab, with imaginary modes and those under 50 cm⁻¹ raised to that, which understates the entropy of what is loosely bound.", "°C": [200, 300, 400], "forward": {"rev-vdW-DF2_zero_point_change_to_the_top_eV": -0.2, "rev-vdW-DF2_prefactor_over_the_top_at_300_°C_per_s": "5.3e+12", "log10_rate_constant_per_s": {"rev-vdW-DF2": [8.6, 9.4, 9.9], "r²SCAN+rVV10": [8.1, 8.9, 9.6], "optB88-vdW": [8.5, 9.3, 9.9], "RPBE": [7.7, 8.6, 9.3], "range": [0.9, 0.8, 0.6], "range_without_RPBE": [0.5, 0.5, 0.3]}}, "backward": {"rev-vdW-DF2_zero_point_change_to_the_top_eV": -0.1, "rev-vdW-DF2_prefactor_over_the_top_at_300_°C_per_s": "5.7e+12", "log10_rate_constant_per_s": {"rev-vdW-DF2": [-3.5, -0.6, 1.5], "r²SCAN+rVV10": [-4.8, -1.7, 0.5], "optB88-vdW": [-3.7, -0.8, 1.3], "RPBE": [-5.5, -2.2, 0.1], "range": [2.0, 1.6, 1.4], "range_without_RPBE": [1.3, 1.1, 1.0]}}}, "in_rev-vdW-DF2": {"apart": {"CCOH*": "C to 3 Cu; C to 1 Cu", "CCO*": "C to 3 Cu", "H*": "H to 3 Cu"}, "along_the_path": {"before": {"eV_against_the_top_on_the_structures_mesh": -0.59, "parting_O3–H4_Å": 0.98, "bonded": "C to 3 Cu; C to 1 Cu"}, "top": {"eV_against_the_top_on_the_structures_mesh": 0.0, "parting_O3–H4_Å": 1.32, "bonded": "C to 3 Cu; C to 1 Cu"}, "after": {"eV_against_the_top_on_the_structures_mesh": -1.59, "parting_O3–H4_Å": 4.76, "bonded": "C to 3 Cu; H to 3 Cu"}}, "at_the_top": {"bonds_to_the_slab_Å": {"C1–Cu(s)": [1.95, 2.02, 2.08], "C2–Cu(s)": [2.34]}, "own_bonds_Å": {"C1–C2": 1.28, "C2–O3": 1.24}, "bader_charge_e": -0.64, "bader_charges_e": {"C1": -0.25, "C2": 0.47, "O3": -1.06, "H4": 0.2}, "work_function_eV": {"clean": 5.02, "with_it": 5.26}, "d_band_centre_of_the_bonded_atoms_when_clean_eV": -2.44, "largest_move_of_a_slab_atom_Å": 0.17, "wavenumbers_cm-1": "1439i 70 157 225 266 365 411 418 542 1020 1170 1920", "structure_Å": "C1 0.00 0.00 1.37; C2 0.62 -0.87 2.08; O3 1.32 -1.76 2.60; H4 1.81 -2.41 1.56; Cu(s) 1.32 0.80 0.06; Cu(s) -0.07 -1.52 -0.06; Cu(s) -1.31 0.78 0.16"}}, "run_times": ["a search for a fragment's poses with the learned potential PET-MAD (68 atoms): 457 s on 16 vCPUs (AMD EPYC).", "a search for a step's saddles with the learned potential PET-MAD (68 atoms): 967 s on 16 vCPUs (Intel Xeon).", "rev-vdW-DF2 search for a saddle and its ends in our DFT code, with the learned potential PET-MAD choosing the steps (68 atoms): 841 s on 16 vCPUs (AMD EPYC).", "rev-vdW-DF2 relaxation of a slab in our DFT code (64 atoms): 33 s on 16 vCPUs (AMD EPYC).", "rev-vdW-DF2 single point on a slab in our DFT code, with a search for lower electronic states, 3 runs (64 to 68 atoms): 61 to 339 s each on 16 vCPUs (AMD EPYC, Intel Xeon).", "r²SCAN+rVV10 single point on a slab in our DFT code, with a search for lower electronic states, 2 runs (64 to 68 atoms): 156 to 171 s each on 16 vCPUs (AMD EPYC).", "optB88-vdW single point on a slab in our DFT code, with a search for lower electronic states, 2 runs (64 to 68 atoms): 51 to 103 s each on 16 vCPUs (AMD EPYC).", "RPBE single point on a slab in our DFT code, with a search for lower electronic states, 2 runs (64 to 68 atoms): 42 to 44 s each on 16 vCPUs (AMD EPYC).", "searches for saddles and their ends with a learned potential, and not DFT (68 atoms): 8 s on one shared H100.", "rev-vdW-DF2 force constants of an adsorbate by finite differences in our DFT code (68 atoms): 478 s on 16 vCPUs (Intel Xeon)."]}